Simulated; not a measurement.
{"molecule": "HfF2Cl2", "what": "The cross section and rate for the ionisation of dichlorodifluorohafnium by electrons, with its polarisability, in the gas", "formula": "Cl2F2Hf", "about": "Each species is calculated as one molecule in vacuum, in its lowest form found. Molecules are chosen to fill series, and some have never been made.", "series": ["The ions of MF2Cl2, in the gas", "The ions of HfCl2X2, in the gas", "The ions of HfF2X2, in the gas", "The ions of HfFₙCl2, in the gas", "The ions of HfF₄₋ₙClₙ, in the gas", "The ions of HfF2Clₙ, in the gas"], "method": {"structure": "The lowest form found of the neutral, a singlet, from starts that the learned potential OrbMol-v2 proposed. It was relaxed in ωB97X-D3(BJ), in PySCF.", "cross_section": "The binary-encounter-Bethe (BEB) model of Kim and Rudd (Phys. Rev. A 50, 3954), a formula with no fitted constant, on the binding and kinetic energies of Hartree–Fock orbitals from PySCF 2.15.1. Those are in def2-TZVP. The level with the largest share (95%) of the orbital that ωB97X-D3(BJ)'s ion lacks is moved to ωB97M-V's vertical ionisation energy, as is any that lies above that, and the others keep Hartree–Fock's energies, which are often too deep. The rates depend strongly on those levels, so they're rougher than the peak. It's the total over all the ions that a collision gives, but leaves out excitation followed by autoionisation. Orbitals of like energies are listed together. Atoms beyond Ne have that basis uncontracted, and SBKJC core potentials, after Huo and Kim (Chem. Phys. Lett. 319, 576). Ionisation from those cores is left out.", "on_G₀W₀'s_levels": "The same sum, on ωB97X-D3(BJ)'s orbitals in that basis, with their binding energies from PySCF's G₀W₀ (density-fitted, by analytic continuation), and with no level moved. Each estimates a band of the photoelectron spectrum, without spin–orbit coupling, though beyond about 20 eV a real band often breaks up into satellites. Levels that DFT puts deeper than 40 eV only keep DFT's energies, and are marked so. A level's make-up is Löwdin's, in the free atoms' orbitals.", "dipole_and_polarisability": "ωB97M-V without its VV10 term, in PySCF, with all electrons in x2c-TZVPPall and diffuse functions. The polarisability is the electronic part alone, from the dipole in small static fields."}, "checks_against_measurements": ["On 1 measured peak cross section of a transition metal's compound, BEB on Hartree–Fock's levels is off by 0.30 Å² (2.0%), but that is too few to judge. BEB on G₀W₀'s levels is off by 9.7%.", "The rates, and the cross sections away from the peak, aren't checked.", "On 23 measured first photoelectron bands of transition metals' compounds (mostly closed shells), G₀W₀ is off by a mean of 0.25 eV (2.6%) and at most 0.7 eV, which passes the limit of 5% that was set beforehand. Their deeper levels aren't checked.", "On 16 measured polarisabilities (of hydrides, halides, three metallocenes and OsO4), ωB97M-V is off by a mean of 0.31 Å³ (3.6%), which passes the limit of 6% that was set beforehand, as do its trends. It had no case like this one, so this counts as unchecked."], "vertical_ionisation_energy_eV": {"ωB97M-V": 12.3, "PBE0-D3(BJ)": 11.93, "r²SCAN-D4": 11.73, "B2GP-PLYP-D3(BJ)": 12.2, "CCSD(T)": 12.37}, "Hartree–Fock_orbitals_[binding_eV,kinetic_eV,electrons]": [[13.2, 23.5, 2, "moved to the ionisation energy"], [13.5, 23.5, 4], [13.9, 22.3, 2], [14.5, 27.1, 2], [15.0, 24.9, 2], [17.7, 83.4, 2], [18.2, 78.7, 6], [18.9, 81.1, 4], [29.8, 15.8, 4], [41.9, 101.4, 4], [47.6, 43.0, 2], [48.5, 48.9, 4], [84.3, 33.2, 2], [715.7, 1013.4, 4]], "BEB_cross_section_Å²": {"15 eV": 0.58, "20 eV": 2.77, "30 eV": 6.3, "50 eV": 9.47, "70 eV": 10.5, "100 eV": 10.6, "200 eV": 8.84, "500 eV": 5.44, "1000 eV": 3.36}, "its_peak": {"eV": 86, "Å²": 10.6}, "BEB_rate_coefficient_for_Maxwellian_electrons_m³_per_s": {"kT = 2 eV": {"value": 8.4e-17, "with_the_methods'_highest_and_lowest_ionisation_energies": [8.2e-17, 9.7e-17]}, "kT = 3 eV": {"value": 1.1e-15, "with_the_methods'_highest_and_lowest_ionisation_energies": [1e-15, 1.1e-15]}, "kT = 5 eV": {"value": 9.4e-15, "with_the_methods'_highest_and_lowest_ionisation_energies": [9.3e-15, 9.9e-15]}, "kT = 10 eV": {"value": 6e-14, "with_the_methods'_highest_and_lowest_ionisation_energies": [6e-14, 6.2e-14]}}, "on_G₀W₀'s_levels": {"G₀W₀_levels_[binding_eV,kinetic_eV,electrons,make-up]": [[12.4, 24.2, 2, "97% Cl 3p"], [12.8, 25.3, 4, "90% Cl 3p"], [13.1, 23.6, 2, "87% Cl 3p"], [13.6, 29.0, 2, "84% Cl 3p"], [14.1, 25.7, 2, "82% Cl 3p"], [15.4, 85.0, 2, "98% F 2p"], [15.9, 77.3, 6, "87% F 2p"], [16.5, 80.9, 4, "87% F 2p"], [25.2, 15.8, 4, "90% Cl 3s"], [36.4, 106.7, 4, "86% F 2s"], [43.5, 44.2, 6, "94% Hf 5p", "DFT's"], [75.5, 33.6, 2, "98% Hf 5s", "DFT's"], [674.1, 1012.9, 4, "100% F 1s", "DFT's"]], "BEB_cross_section_Å²": {"15 eV": 0.918, "20 eV": 3.66, "30 eV": 7.64, "50 eV": 11.1, "70 eV": 12.1, "100 eV": 12.1, "200 eV": 10.0, "500 eV": 6.11, "1000 eV": 3.77}, "its_peak": {"eV": 84, "Å²": 12.2}, "BEB_rate_coefficient_for_Maxwellian_electrons_m³_per_s": {"kT = 2 eV": 1.2e-16, "kT = 3 eV": 1.4e-15, "kT = 5 eV": 1.2e-14, "kT = 10 eV": 7.4e-14}, "agreement": "Its first level, at 12.45 eV, is 1% above ωB97M-V's vertical ionisation energy without its spin–orbit shift. Its peak is 15% above that on Hartree–Fock's levels, and its rate at kT = 3 eV is 36% above theirs."}, "in_ωB97M-V": {"dipole_moment_D": 0.11, "mean_polarisability_Å³": 9.46}, "atoms_in_ωB97X-D3(BJ)_Å": "Hf 0.000 0.000 0.000; F 0.450 -1.835 0.079; F 0.084 0.546 -1.809; Cl 1.527 1.234 1.254; Cl -2.166 0.300 0.803", "run_times": ["ωB97X-D3(BJ) relaxations of a neutral species, with its vibrations, and its single points in four functionals and with spin–orbit coupling, and its ions at that structure, its Hartree–Fock orbitals and its dipole in small fields, in PySCF (5 atoms): 272 s on 8 vCPUs (AMD EPYC).", "ωB97X-D3(BJ) single points of a neutral and its cation, with the neutral's Hartree–Fock orbitals and G0W0 levels, in PySCF (5 atoms): 64 s on 4 vCPUs (AMD EPYC)."]}